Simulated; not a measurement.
{"formula": "AlPuF6", "space_group": "Fm-3m", "property": "magnetic ground state among collinear orders", "method": {"name": "r²SCAN", "program": "dft", "known_error": "On compounds of Ce, Yb and the actinides in our tests, it told rightly whether a magnet has a net moment or is an antiferromagnet in 29 of 41, and gave moments to 30 of 43 that have no magnetic order."}, "notes": ["The moments are spins alone, and a site's is that within a sphere whose radius is about 0.4 of its atom's shortest bond.", "A partly filled 5f shell has several states in r²SCAN, and a calculation can end in one that is up to 0.1 eV per atom above the lowest, with another gap and another ranking of the magnetic orders.", "The moments on plutonium are the spins alone, without the orbital moment, which opposes the spin and is usually as large or larger. The real moments on plutonium, and their order, may be quite different, or they may vanish. With five 5f electrons plutonium's real moment is about 1 μB at most, and with six it is zero, so a larger spin here doesn't mean a larger real moment.", "r²SCAN puts the filled 5f levels of plutonium too high and the empty ones too low, so the real gap may be much wider than r²SCAN's, as it was by 1.5 to 2 eV in our tests of three dioxides."], "caution": "Some of these results are doubtful; see the notes after them.", "values": {"magnetic_order": "ferromagnetic", "kind_of_order_is_decided_in_this_method": false, "net_moment_μB_per_formula_unit": 5.0, "magnetisation_T": 0.42, "site_moments_μB": {"Pu": 4.39}, "list_of_orders_from_another_structure_or_filling": [{"order": "spins opposed in 2/3 of the Pu–Pu pairs at 5.79 Å", "energy_meV_per_magnetic_atom": -624}, {"order": "spins opposed in half of the Pu–Pu pairs at 5.79 Å", "energy_meV_per_magnetic_atom": -234}, {"order": "parallel spins", "energy_meV_per_magnetic_atom": 0}]}, "structure": {"cell": {"a": 8.198}, "sites": [["Al", "4a", 0, 0, 0], ["Pu", "4b", 0.5, 0.5, 0.5], ["F", "24e", 0.2204, 0, 0]], "relaxed_in": "r²SCAN", "starting_structure": "a calculated one from the Alexandria database"}, "ground_state": {"method": "r²SCAN", "program": "dft", "energy_above_hull_meV_per_atom": 93}, "notes_on_the_results": {"notes": ["By their coarse meshes of k-points, the list's energies can be several meV off.", "The magnetic order is undecided, since the lowest states are too close to rank with confidence. One of them has opposed spins and no net moment, and the values are for another.", "This is the lowest state found from seven collinear starts. The list's distances and energies, per Pu, are from rougher runs with fewer k-points, on the structure to which parallel spins first relaxed. With the two compared states relaxed and with the full k-points, the best other state lies 0.4 meV per Pu higher. In the list, the states at −234 and 0 are metals.", "Parallel spins gain 633 meV per Pu on leaving the crystal's symmetry, under which the electrons share a degenerate level's orbitals equally. That comes from filling some of those orbitals rather than others, together with the distortion, and mostly from the filling if the atoms hardly move.", "Spin–orbit coupling, which the search of orders leaves out, splits an f shell's levels by itself, so the real crystal may gain nothing by distorting.", "A distortion to a lower symmetry strains the crystal by up to 0.5% and shifts atoms by up to 0.01 Å, which is averaged out in the structure that is given. Before that averaging, Pu has 6 F (4 at 2.28 and 2 at 2.32 Å).", "The list is from before parallel spins gained 633 meV per Pu, so its differences hold much of that gain, and aren't couplings of the spins.", "Its bands and formation energy have no values with spin–orbit coupling, since the further runs for that didn't find the crystal's gap again, even without the coupling.", "The sizes of their spin moments in μB with the coupling, and in brackets without it, are: Pu 4.24 (4.40), net 4.85 (5.00) per formula unit."]}}